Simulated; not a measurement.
{"formula": "CsLu(SeO4)2", "space_group": "P-3", "property": "band gap", "method": {"name": "HSE06, without phonons or spin–orbit coupling, but for the values that name the coupling", "program": "dft"}, "structure": {"cell": {"a": 5.377, "c": 8.954}, "sites": [["Cs", "1a", 0, 0, 0], ["Lu", "1b", 0, 0, 0.5], ["Se", "2d", "1/3", "2/3", 0.2883], ["O", "2d", "1/3", "2/3", 0.1078], ["O", "6g", 0.0752, 0.3561, 0.352]], "relaxed_in": "r²SCAN", "starting_structure": "a guess, made by putting other elements into another crystal's structure, and relaxing or resizing it with learned potentials"}, "values": {"band_gap_eV": 6.19, "gap_type": "indirect, but nearly direct", "valence_top_at": "A", "conduction_bottom_at": "Γ", "least_direct_gap_eV": 6.2, "least_direct_gap_at": "Γ", "band_gap_with_spin_orbit_eV": 6.12}, "ground_state": {"method": "r²SCAN", "program": "dft", "energy_above_hull_meV_per_atom": 0, "band_gap_eV": 4.88, "magnetic_order": "none"}, "notes_on_the_results": {"notes": ["The gap with spin–orbit coupling is HSE06's, less the 0.07 eV that the coupling takes from the gap in r²SCAN on this structure."], "on_the_method": {"known_error": "In our tests on 19 crystals other than halides to which it gave over 6 eV, HSE06 missed the measured gap, mostly an edge of absorption, by 0.65 eV on average, and was usually too narrow."}}, "run_times": {"this_property": ["HSE06 single point with band energies (12 atoms, 24 k-points, bands at 2 k-points): 11 s on 16 vCPUs (AMD EPYC).", "r²SCAN+SOC single point with band energies (12 atoms, 48 k-points, with a search for the band edges over many further k-points): 14 s on 16 vCPUs (Intel Xeon).", "Together these used 6.7 vCPU-minutes.", "Of these, the runs added for a study of the band edges with spin–orbit coupling (methods run: r²SCAN+SOC) used 3.7 vCPU-minutes.", "A calculation may also rest on runs that weren't added for it."]}}